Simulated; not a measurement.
{"formula": "K2BaCeO4", "space_group": "P2/m", "property": "electric field gradients and quadrupole couplings", "method": {"name": "r²SCAN", "program": "dft", "known_error": "In our tests on 74 crystals, 83 quadrupole couplings of various elements lay typically 10% from the measured ones, and within 25% four times in five, though small ones can be far off."}, "notes": ["The gradients are for atoms at rest. Vzz is the tensor's principal value of largest size. A coupling is the size of eQVzz/h, for the isotope's tabulated quadrupole moment Q (Stone, IAEA, INDC(NDS)-0833, 2021). A site's number counts its element's sites in the structure's order.", "Spin–orbit coupling is left out, which can move the gradients at and beside Ce. In our tests it moved some heavy elements' by next to nothing, and Bi's in Bi₂Se₃ by over half.", "The remaining notes are on the crystal's structure and ground state.", "The gap in r²SCAN is typically 20 to 30% too narrow, by our tests."], "caution": "Some of these results are doubtful; see the notes after them.", "structure": {"cell": {"a": 6.608, "b": 3.698, "c": 6.586, "beta": 110.6}, "sites": [["K", "1a", 0, 0, 0], ["K", "1e", 0.5, 0.5, 0], ["Ba", "1f", 0, 0.5, 0.5], ["Ce", "1g", 0.5, 0, 0.5], ["O", "2m", 0.2892, 0, 0.6902], ["O", "2n", 0.2924, 0.5, 0.3033]], "relaxed_in": "r²SCAN", "starting_structure": "a calculated one from the Alexandria database"}, "values": {"sites": {"K1": {"Vzz_1e21_V_per_m2": -2.79, "asymmetry": 0.93, "Vzz_axis": "at 40° to its shortest bond (to O)", "isotope": "39K", "quadrupole_coupling_size_MHz": 4.06, "highest_NQR_line_MHz": 2.3}, "K2": {"Vzz_1e21_V_per_m2": -3.53, "asymmetry": 0.97, "isotope": "39K", "quadrupole_coupling_size_MHz": 5.15, "highest_NQR_line_MHz": 2.95}, "Ba": {"Vzz_1e21_V_per_m2": -24.1, "asymmetry": 0.91, "isotope": "137Ba", "quadrupole_coupling_size_MHz": 137, "highest_NQR_line_MHz": 77.6}, "Ce": {"Vzz_1e21_V_per_m2": 22.2, "asymmetry": 0.5}, "O1": {"Vzz_1e21_V_per_m2": 1.87, "asymmetry": 0.8, "isotope": "17O", "quadrupole_coupling_size_MHz": 1.16, "highest_NQR_line_MHz": 0.317}, "O2": {"Vzz_1e21_V_per_m2": -2.39, "asymmetry": 0.21, "isotope": "17O", "quadrupole_coupling_size_MHz": 1.48, "highest_NQR_line_MHz": 0.44}}}, "ground_state": {"method": "r²SCAN", "program": "dft", "energy_above_hull_meV_per_atom": 28, "magnetic_order": "none"}, "notes_on_the_results": {"notes": ["Where the asymmetry is near 1, Vzz's sign and axis say little."]}, "run_times": {"this_property": ["r²SCAN single point with electric field gradients (8 atoms, 250 k-points): 40 s on 4 vCPUs (Intel Xeon)."]}}